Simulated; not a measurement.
{"formula": "CuSnOS", "space_group": "P4/nmm", "property": "plasma frequency and Fermi velocity", "method": {"name": "r²SCAN+rVV10", "program": "The DFT code and BoltzTraP2 26.3.1", "known_error": "In our tests on 28 metals, its plasma frequencies missed the measured ones by 13% in the median and were mostly too high, most of all in the magnets Fe and FeSn, at 1.7 and 2.6 times the measured."}, "notes": ["BoltzTraP2 interpolated the bands from 840 irreducible k-points. The sums over the Fermi surface are at 300 K, without spin–orbit coupling. The plasma frequency is Drude's, unscreened. All electrons are taken to have one mean free path λ, which isn't calculated. Correlations that make electrons heavier are left out."], "values": {"plasma_frequency_eV": 3.22, "rms_fermi_velocity_1e5_m_per_s": 4.73, "resistivity_times_mean_free_path_1e-16_ohm_m2": 23.9, "lowest_plasma_frequency_eV": 0.68, "highest_plasma_frequency_eV": 3.91, "resistivity_times_mean_free_path_along_best_axis_1e-16_ohm_m2": 16.4, "resistivity_times_mean_free_path_along_worst_axis_1e-16_ohm_m2": 306}, "structure": {"origin_choice": 2, "cell": {"a": 3.526, "c": 12.693}, "sites": [["Cu", "2c", 0.25, 0.25, 0.4201], ["Sn", "2c", 0.25, 0.25, 0.902], ["O", "2a", 0.75, 0.25, 0], ["S", "2c", 0.25, 0.25, 0.6015]], "relaxed_in": "r²SCAN+rVV10", "starting_structure": "a calculated one from the Open Quantum Materials Database"}, "ground_state": {"method": "r²SCAN+rVV10", "program": "dft", "energy_above_hull_meV_per_atom": 359, "magnetic_order": "none"}, "notes_on_the_results": {"notes": ["The plasma frequency is 3.91 eV in the ab plane and 0.68 along c, with a root mean square of 3.22. On their own k-mesh, these sums have 0.35 states per eV and atom at the Fermi level.", "The resistivity times λ is 16.4 × 10⁻¹⁶ Ω m² in the ab plane and 306 along c, with a harmonic mean of 23.9."]}, "run_times": {"this_property": ["r²SCAN+rVV10 single point with band energies (8 atoms, 363 k-points, bands at 63 k-points): 23 s on 4 vCPUs (AMD EPYC).", "r²SCAN+rVV10 single point with band energies, 6 runs (8 atoms, 363 k-points): from 9 s (bands at 315 k-points) to 19 s (bands at 840 k-points) on 16 vCPUs (AMD EPYC), summing to 75 s.", "BoltzTraP2, band interpolation and Boltzmann transport, 4 runs (8 atoms, 4 bands): from 4 s (63 irreducible k-points) to 8 s (840 irreducible k-points) on 4 vCPUs (AMD EPYC), summing to 22 s.", "Together these used 23 vCPU-minutes."]}}